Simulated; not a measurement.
{"formula": "Cs2MnBr5", "space_group": "P4/mmm", "property": "band gap", "method": {"name": "HSE06, without phonons or spin–orbit coupling", "program": "dft", "known_error": "We have no test on such magnets, and in our tests on 44 magnetic insulators of 3d metals HSE06 missed the measured gap by 0.7 eV on average."}, "notes": ["Whether the gap is direct is judged in the zone of the magnetic cell, which is twice as large as the crystal's primitive cell and folds its bands.", "The remaining notes are on the crystal's structure and ground state.", "r²SCAN+U+rVV10 can choose the wrong magnetic order, or give one to a crystal that really has none."], "structure": {"cell": {"a": 7.379, "c": 5.446}, "sites": [["Cs", "2e", 0, 0.5, 0.5], ["Mn", "1a", 0, 0, 0], ["Br", "1b", 0, 0, 0.5], ["Br", "4j", 0.2396, 0.2396, 0]], "relaxed_in": "r²SCAN+U+rVV10 (U = 1.7 eV on Mn)", "starting_structure": "a calculated one, made by putting other elements into a structure from the Materials Project or the Crystallography Open Database and relaxing it with the learned potential PET-OMat"}, "values": {"band_gap_eV": 1.49, "gap_type": "direct", "least_direct_gap_eV": 1.49, "sizes_of_the_largest_moments_within_atomic_spheres_μB": {"Mn": 3.97}}, "ground_state": {"method": "r²SCAN+U+rVV10", "program": "dft", "energy_above_hull_meV_per_atom": 36, "band_gap_eV": 0.68, "magnetic_order": "antiferromagnetic"}, "run_times": {"this_property": ["HSE06 single point with band energies (16 atoms, 16 k-points, bands at 2 k-points, spin-polarised): 26 s on 16 vCPUs (AMD EPYC)."]}}